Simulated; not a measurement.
{"formula": "Y3Cu3Sb4", "space_group": "I-43d", "property": "point defect", "of": {"defect": "Zr on Y's site"}, "method": {"name": "DD-RSH-CAM supercell at one k-point, with the atoms held where r²SCAN left them after a search in PBEsol, and corrected for its size", "program": "VASP 6.6.1, with our DFT code for the band gap and the permittivities, and pydefect 0.10.1 for the correction", "known_error": "Seventeen donors' levels were 0.19 eV from measured ones on average, but the six deeper than 0.1 eV were 0.4 off and the worst 1.7."}, "notes": ["Those differ slightly, which adds to the error of any difference between the runs, and can by itself fail a check.", "Only the nearest neighbours are listed, so longer bonds may be left out.", "A shallow level's depth isn't the hybrid's own, since the model takes its mass and permittivity from the study in r²SCAN."], "caution": "Some of these results are doubtful; see the notes after them.", "values": {"host_band_gap_eV": 0.42, "stable_charges": [1, 0], "transition_levels": [{"charges": "+1/0", "above_valence_band_eV": 0.42, "below_conduction_band_eV": 0.0, "kind": "shallow donor"}]}, "structure": {"cell": {"a": 9.569}, "sites": [["Y", "12a", 0.375, 0, 0.25], ["Cu", "12b", 0.875, 0, 0.25], ["Sb", "16c", 0.0782, 0.0782, 0.0782]], "relaxed_in": "r²SCAN", "starting_structure": "a calculated one from the Materials Project"}, "ground_state": {"method": "r²SCAN", "program": "our DFT code", "energy_above_hull_meV_per_atom": 8, "magnetic_order": "none"}, "notes_on_the_results": {"notes": ["Charges from +1 to −1 were calculated, in a supercell of 60 atoms whose images lie 9.6 Å apart. There, at one mean-value k-point, away from Γ, VASP relaxed ten defect structures with PBEsol, and then, with r²SCAN, the best at each charge that the defect held. A relaxation stops, often at its first step in the second functional, once it is predicted to gain under 4 meV more in the first or 8 meV in the second, and that gain is counted. One that runs out of steps may have up to 50 meV left. The size correction (after Kumagai and Oba) uses a static permittivity of 28, from our DFT code's perturbation theory with r²SCAN. That functional gives this crystal a direct gap of only 0.48 eV, so the permittivity is a rough one, from a coarse k-mesh that avoids the points of high symmetry.", "VASP then ran DD-RSH-CAM on two of the defect's structures and on the perfect cell, with the atoms held. Those are the states that were stable in r²SCAN or might become so, with any other spin that lay lowest in PBEsol but that neither of the two could hold, and the hybrid hasn't tested any other charge. The valence-band top is the perfect cell's highest level, moved by r²SCAN's step from its k-point to the true top, and the gap of 0.4 eV is DD-RSH-CAM's by our DFT code. These values leave out spin–orbit coupling, which narrows the ground state's gap by 0.09 eV. DD-RSH-CAM's share of exact exchange falls from 100% at short range to 4% at long range, which is the inverse of the crystal's electronic permittivity, and is half way between at 0.4 Å. In our tests DD-RSH-CAM gives Cu₂O its measured gap, but makes those of CuCl, CuBr and CuI 0.5 to 0.8 eV too wide.", "As the Fermi level rises through the gap, the defect's charge goes from +1 to 0. (+1/0) is shallow: no deeper state of its electron was found, and a hydrogen-like model with a calculated band mass of 0.29 free-electron masses binds it by under 0.01 eV. No negative state was found to be stable in the gap.", "Counting from the valence-band top, the study from r²SCAN's energies, in HSE06's gap of 0.6 eV, has (+1/0) shallow, under 0.01 eV from the conduction-band bottom by a hydrogen-like model.", "At a charge of +1, it has 4 Cu at 2.85 to 2.88 Å and 8 Sb at 3.23 to 3.34 Å, where Y had 4 Cu at 2.93 Å and 8 Sb at 3.26 to 3.37 Å.", "Where Zr has a partly filled d or f shell, its levels are less sure, since its structures and spins come from semilocal functionals, and a hybrid too can misplace such a shell. At a charge of −1 the extra electrons spread widely from each of the search's usual starting structures that settled in PBEsol, whose conduction band lies too low. So four distorted starting structures were relaxed again at a k-point where that band lies 0.39 eV higher. None gave a settled structure with those electrons localised in the gap. A DX centre isn't ruled out.", "The remaining notes are on the crystal's structure and ground state.", "In r²SCAN, a gap as narrow as this crystal's is often half the real one, or less."]}, "run_times": {"this_property": ["Our DFT code, r²SCAN DFPT permittivity and Born charges with their ground state (20 atoms, 5×5×5 k-mesh, further k-points of its own for the field's response): 1.7 min on 16 vCPUs (AMD EPYC).", "Our DFT code, RPA@r²SCAN dielectric matrix at one q-point with its ground state (20 atoms, 1 k-point, 1,828 empty bands, 150 eV screening cutoff): 60 s on 16 vCPUs (AMD EPYC).", "Our DFT code, DD-RSH-CAM single point (20 atoms, 32 k-points): 2.7 min on 16 vCPUs (AMD EPYC).", "Our DFT code, DD-RSH-CAM's screened stand-in single point with band energies (20 atoms, 32 k-points, bands at 1 k-point): 3.3 min on 16 vCPUs (AMD EPYC).", "Our DFT code, r²SCAN single point (20 atoms, 3×3×3 k-mesh): 8 s on 4 vCPUs (Intel Xeon 6975P-C).", "Our DFT code, HSE06 single point with band energies (20 atoms, 32 k-points, bands at 1 k-point): 2.5 min on 16 vCPUs (AMD EPYC).", "Our DFT code, r²SCAN single point with band energies (20 atoms, 4×4×4 k-mesh, bands at 4 k-points): 22 s on 4 vCPUs (AMD EPYC).", "Our DFT code, r²SCAN DFPT permittivity and Born charges with their ground state (20 atoms, 3×3×3 k-mesh): 4.9 min on 16 vCPUs (AMD EPYC).", "Our DFT code, r²SCAN DFPT Γ-point phonons with their ground state (20 atoms, 3×3×3 k-mesh): 21 min on 16 vCPUs (AMD EPYC).", "pydefect, finite-size charge corrections, 10 runs: 2 to 3 s each on 4 vCPUs, summing to 21 s.", "Its runs, timed or not, include those on the perfect crystal, and the semilocal search for the defect's structures."]}}